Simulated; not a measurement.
{"formula": "VFeZn", "space_group": "I4mm", "property": "relaxed structure and formation energy", "method": {"name": "r²SCAN", "program": "dft", "known_error": "On magnetic metals in our tests, it missed measured formation enthalpies by 0.08 eV per atom and volumes by 2% on average. Its competing phases and elements may have used any of our builds. Put on one zero, their energies agreed within 0.13 meV per atom in nine of ten, but about one magnetic run in fifty ended in another state."}, "notes": ["A learned potential took the relaxation's first steps, and DFT finished it. No distortion of lower symmetry was looked for, except any that an order of spins or orbitals brings, so the crystal may be unstable against one.", "The hull is built from a list of measured and predicted phases of these elements, in the same method. Most of those were relaxed by a learned potential and then loosely by DFT, which in a few left the potential's cell as it was.", "In our tests the cohesive energies of 22 transition metals missed by 0.4 eV per atom on average, and a compound carries its elements' errors in proportion.", "The states at the Fermi level are averaged over about 0.1 eV.", "The formation energy is relative to bcc V, ferromagnetic bcc Fe and hcp Zn.", "Our list of phases has no other structure of this formula, so none was compared.", "r²SCAN puts the magnetic metals Cr, Fe and Co too low in energy beside many of their compounds, so one that has been made can seem unstable, most of all where that element is among its competing phases. In our tests, the formation energies of CoSb, Co₂P, Zr₂Co, HfCo₂, FeGe, FeSi and Cr₃Si lay about 0.1 to 0.2 eV per atom above measured ones, but those of Pt's alloys with Cr or Fe (CrPt₃, FePt, FePt₃ and Fe₃Pt) lay about as far below.", "r²SCAN can give a metal moments that are too large, or that the real one lacks, and can choose the wrong order.", "r²SCAN's large moments on V made several metals' volumes over 5% too large in our tests."], "caution": "Some of these results are doubtful; see the notes after them.", "values": {"formation_energy_eV_per_atom": -0.04, "energy_above_hull_meV_per_atom": 83, "cohesive_energy_eV_per_atom": 3.64, "band_gap_eV": 0.0, "states_at_fermi_level_per_eV_per_atom": 0.69, "unenhanced_sommerfeld_coefficient_mJ_per_K2_per_mol_of_atoms": 1.62, "density_g_per_cm3": 7.24, "volume_Å3_per_atom": 13.16, "magnetic_order": "ferrimagnetic", "kind_of_order_is_decided_in_this_method": false, "net_moment_μB_per_formula_unit": 0.41, "dimensions_of_bonding": 3, "is_polar": true, "nearest_neighbours_Å": {"V–Fe": 2.51, "Fe–Zn": 2.6}, "neighbours": {"V": "5 Fe (4 at 2.51 and 1 at 2.90 Å), 5 Zn (1 at 2.64 and 4 at 2.65 Å) and 4 V at 3.09 Å", "Fe": "5 V (4 at 2.51 and 1 at 2.90 Å) and 5 Zn (4 at 2.60 and 1 at 2.72 Å)", "Zn": "5 Fe (4 at 2.60 and 1 at 2.72 Å), 5 V (1 at 2.64 and 4 at 2.65 Å) and 4 Zn at 3.09 Å"}, "shortest_distances_of_other_pairs_Å": {"Fe–Fe": 3.09}, "lowest_mixture_of_other_formulas": [{"formula": "VFe2", "space_group": "I4/mmm", "share_of_atoms": 0.5, "formation_energy_eV_per_atom": -0.127, "structure_is_by_analogy": true}, {"formula": "VZn2", "space_group": "I4/mmm", "share_of_atoms": 0.5, "formation_energy_eV_per_atom": -0.12, "structure_is_from": "Alexandria"}], "energy_above_that_mixture_meV_per_atom": 83}, "structure": {"cell": {"a": 3.09, "c": 8.268}, "sites": [["V", "2a", 0, 0, 0], ["Fe", "2a", 0, 0, 0.351], ["Zn", "2a", 0, 0, 0.6804]], "relaxed_in": "r²SCAN", "before_relaxation": {"source": "a calculated one from the Alexandria database", "space_group": "I4mm", "cell": {"a": 2.962, "c": 8.604}, "sites": [["V", "2a", 0, 0, 0], ["Fe", "2a", 0, 0, 0.3647], ["Zn", "2a", 0, 0, 0.6888]]}}, "notes_on_the_results": {"notes": ["The magnetic order is undecided, since the lowest states are too close to rank with confidence."]}, "run_times": {"relaxation_and_ground_state": ["The learned potential PET-OMat, first guess at the structure, which DFT may not use (3 atoms): 8 s on 4 vCPUs (Intel Xeon).", "r²SCAN single point (3 atoms, 243 k-points, spin-polarised): 22 s on 4 vCPUs (Intel Xeon).", "r²SCAN relaxation, 2 runs (spin-polarised): 13 s (3 atoms, 972 k-points, 8 steps) and 19 s (6 atoms, 432 k-points, 7 steps) on 4 vCPUs.", "r²SCAN relaxation, 2 runs (spin-polarised): 11 s (6 atoms, 432 k-points, 7 steps) and 25 s (3 atoms, 5,400 k-points, 6 steps) on 16 vCPUs (AMD EPYC).", "r²SCAN single point, 11 runs (light settings): from 7 s (3 atoms, 1,125 k-points) to 22 s (6 atoms, 588 k-points, spin-polarised) on 4 vCPUs, summing to 2.1 min.", "r²SCAN single point, 2 runs (spin-polarised): 13 s (12 atoms, 300 k-points, light settings) and 13 s (6 atoms, 2,700 k-points) on 16 vCPUs (AMD EPYC).", "r²SCAN single point with band energies (3 atoms, 5,400 k-points, bands at 460 k-points, spin-polarised): 12 s on 16 vCPUs (AMD EPYC).", "r²SCAN single point with band energies, 2 runs (3 atoms, 5,400 k-points, spin-polarised): 30 s (bands at 58 k-points) and 32 s (bands at 26 k-points) on 4 vCPUs.", "Together these used 36 vCPU-minutes."]}}